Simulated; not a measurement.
{"formula": "Hf3Co8In", "space_group": "P3m1", "property": "magnetocrystalline anisotropy and orbital moments", "method": {"name": "r²SCAN with spin–orbit coupling, in the projected form, by second variation, summed by tetrahedra, without the spins' canting", "program": "dft", "known_error": "On 20 ferromagnetic metals in our tests, given their measured structures and orders, it had the measured easy direction for 16 and the anisotropy constant within a factor of two for 10, but another order can reverse its sign. r²SCAN has no unique form for spins that can tilt. On 60 random magnets with small cells, in the DFT code but with smearing, older PAW data and coarser k-meshes, the spin–orbit part in its multicollinear form, which we trust less, differed from the projected form's by a median of 21%, and had the other sign for 6."}, "notes": ["With so heavy an element, second variation can be a third off a self-consistent result.", "The anisotropy is for 0 K, and includes the dipolar energy. We haven't tested the orbital moments against measurements.", "An element's sites are numbered as they come in the structure.", "The remaining notes are on the crystal's structure and ground state.", "r²SCAN puts the magnetic metals Cr, Fe and Co too low in energy beside many of their compounds, so one that has been made can seem unstable, most of all where that element is among its competing phases.", "r²SCAN can give a metal moments that are too large, or that the real one lacks, and can choose the wrong order."], "values": {"anisotropy_constant_MJ_per_m3": -0.46, "anisotropy_energy_meV_per_magnetic_atom": -0.058, "easy_plane_at_right_angles_to": "c", "direction_is_clear_of_the_k_point_error": true, "field_that_turns_it_out_of_the_plane_T": 1.5, "spin_magnetisation_T": 0.75, "orbital_moments_μB": {"spins along c": {"Hf1": -0.022, "Hf2": -0.027, "Hf3": -0.049, "Co1": 0.131, "Co2": 0.114, "Co3": 0.088, "Co4": 0.089}, "spins along a": {"Hf1": -0.03, "Hf2": -0.033, "Hf3": -0.039, "Co1": 0.099, "Co2": 0.093, "Co3": 0.104, "Co4": 0.103}}}, "structure": {"cell": {"a": 4.859, "c": 8.018}, "sites": [["Hf", "1a", 0, 0, 0], ["Hf", "1a", 0, 0, 0.3747], ["Hf", "1b", "1/3", "2/3", 0.5136], ["Co", "1c", "2/3", "1/3", 0.4341], ["Co", "1c", "2/3", "1/3", 0.9415], ["Co", "3d", 0.4979, 0.5021, 0.1941], ["Co", "3d", 0.8353, 0.1647, 0.6871], ["In", "1b", "1/3", "2/3", 0.8847]], "relaxed_in": "r²SCAN", "starting_structure": "a calculated one from the Alexandria database"}, "ground_state": {"method": "r²SCAN", "program": "dft", "energy_above_hull_meV_per_atom": 44, "magnetic_order": "ferromagnetic"}, "notes_on_the_results": {"notes": ["Spin–orbit coupling is added to the collinear state by second variation. In r²SCAN the spin moments within atomic spheres are Hf1 −0.27, Hf2 −0.27, Hf3 −0.33, Co1 1.56, Co2 1.70, Co3 1.47, Co4 1.73 μB. The magnetic atoms are taken to be those of Co1, Co2, Co3 and Co4.", "The spins lie in the plane at right angles to c. Along c they cost 0.058 meV per magnetic atom more, so K = −0.46 MJ/m³, to within about 0.09 from the k-points and how they are summed.", "In meV per magnetic atom, the energy along a less that along c is made of −0.0356 from spin–orbit coupling in second variation with smearing, −0.0223 from removing the smearing and −0.0005 from the dipolar fields between the atoms (without a sample's shape). Half the change in each element's spin–orbit energy is Hf +0.0081, Co −0.0538, In +0.0088. That splits what two elements cause together equally between them, and would add up to the first part if second order were exact. The shares leave out what removing the smearing adds, so they are at best a rough guide to which element causes the anisotropy.", "Orbital moments are means over a site's atoms, projected on orthogonalised (Löwdin) atomic orbitals, in second variation, and positive where parallel to the atom's spin.", "As a magnet it has no easy axis, and so no magnetic hardness.", "The dipolar part is summed over the spin density of the run without spin–orbit coupling. It leaves out each atom's field on itself, taking an atom to be all the points that lie nearest to it.", "In its projected form, r²SCAN sees the spin density only along the direction that is being tested, so a tilt of the spins away from that direction has no exchange field. Symmetry lets the spins cant when they lie along some of these directions. The projected form leaves out the energy of that canting, which can exceed the whole anisotropy, and reverse its sign.", "The finest k-mesh has 7,776 points. The directions' energies are summed on it by tetrahedra, which have no smearing but converge more slowly with the k-mesh. The density, the spin and orbital moments and the elements' shares have a Gaussian smearing of 0.1 eV. The PAW data and the cutoff, of 561 eV, are the defaults of the DFT code."]}, "run_times": {"this_property": ["r²SCAN single point (12 atoms, 288 k-points, spin-polarised): 35 s on 8 vCPUs (Intel Xeon).", "NumPy and SciPy, dipolar sum over the spin density: 4 s on 8 vCPUs (Intel Xeon).", "r²SCAN single point with force-theorem magnetic anisotropy, continued from the converged state, 2 runs (12 atoms, 288 k-points, spin-polarised): 7.2 min (2,304-point k-mesh for the non-self-consistent bands) and 19 min (7,776-point k-mesh for the non-self-consistent bands) on 8 vCPUs (Intel Xeon).", "Together these used 3.5 vCPU-hours."]}}